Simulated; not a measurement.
{"formula": "C8H6EuNO8", "space_group": "P-1", "property": "band gap", "method": {"name": "HSE06, without phonons or spin–orbit coupling", "program": "dft", "known_error": "We have no test on trivalent europium, whose empty 4f level may set the gap, and in our tests on three chalcogenides of divalent europium, whose gaps start from 4f levels, HSE06 was 1 to 1.5 eV narrower than the measured gap."}, "notes": ["HSE06 with spin–orbit coupling isn't set up here for magnets.", "Spin–orbit coupling, which is left out, splits a partly filled f shell, and may change this gap markedly.", "Coordinates of k are in the reciprocal axes of the conventional cell.", "The remaining notes are on the crystal's structure and ground state.", "r²SCAN puts Eu's filled 4f levels too high, which narrows the gap of a compound of divalent Eu or closes it, and its volume can be 5% too small. It also binds trivalent Eu too weakly, by about 0.6 eV for each Eu atom beyond its usual error, in our test against measurement.", "r²SCAN+rVV10 can choose the wrong magnetic order, or give one to a crystal that really has none."], "caution": "The crystal's structure or ground state is in some doubt; see the notes after the results.", "values": {"band_gap_eV": 2.81, "gap_type": "direct", "valence_top_at": "zone-boundary point k = (0, 0.5, −0.5)", "conduction_bottom_at": "zone-boundary point k = (0, 0.5, −0.5)", "least_direct_gap_eV": 2.81, "band_gap_with_spin_orbit_eV": null}, "structure": {"cell": {"a": 8.365, "b": 8.031, "c": 8.739, "alpha": 107.49, "beta": 113.25, "gamma": 89.42}, "sites": [["N", "2i", 0.0919, 0.3637, 0.2843], ["H", "2i", 0.0729, 0.1777, 0.8806], ["H", "2i", 0.1059, 0.6178, 0.6286], ["H", "2i", 0.2828, 0.3459, 0.1882], ["H", "2i", 0.3315, 0.7947, 0.9279], ["H", "2i", 0.3792, 0.8031, 0.5426], ["H", "2i", 0.3658, 0.6012, 0.4648], ["Eu", "2i", 0.3425, 0.2358, 0.6173], ["C", "2i", 0.0265, 0.2196, -0.0161], ["C", "2i", 0.0504, 0.9192, 0.5068], ["C", "2i", 0.0774, 0.6665, 0.7434], ["C", "2i", 0.147, 0.8231, 0.0474], ["C", "2i", 0.1444, 0.3133, 0.1511], ["C", "2i", 0.1984, 0.7622, 0.909], ["C", "2i", 0.2744, 0.9374, 0.2242], ["C", "2i", 0.459, 0.4376, 0.0307], ["O", "2i", 0.0396, 0.229, 0.5699], ["O", "2i", 0.2128, 0.0438, 0.3184], ["O", "2i", 0.2133, 0.9499, 0.5938], ["O", "2i", 0.2118, 0.4359, 0.4468], ["O", "2i", 0.3578, 0.3064, 0.9135], ["O", "2i", 0.4348, 0.9231, 0.2665], ["O", "2i", 0.4328, 0.711, 0.4848], ["O", "2i", 0.5023, 0.4781, 0.1937]], "relaxed_in": "r²SCAN+rVV10", "starting_structure": "a measured one from the Crystallography Open Database"}, "ground_state": {"method": "r²SCAN+rVV10", "program": "dft", "energy_above_hull_meV_per_atom": 221, "band_gap_eV": 0.5, "magnetic_order": "ferromagnetic", "kind_of_order_is_decided_in_this_method": false}, "notes_on_the_results": {"notes": ["Both edges belong to the majority spin.", "The conduction bands are as low at Γ, to within 0.01 eV.", "The remaining notes are on the crystal's structure and ground state.", "Its volume ends 5% smaller than in the measured structure from which it began.", "Its Eu has a moment of about 6 μB, which marks it as trivalent, or nearly so. The real trivalent ion has no moment in its ground state, since its orbital moment, which is left out here, cancels its spin. r²SCAN+rVV10 also puts its one empty majority-spin 4f level at or just above the Fermi level, which closes any real gap or makes it far too narrow.", "The magnetic order is undecided, since the lowest states are too close to rank with confidence."]}, "run_times": {"this_property": ["HSE06 single point with band energies (48 atoms, 18 k-points, bands at 7 k-points, spin-polarised): 2.1 min on 32 vCPUs (AMD EPYC)."]}}